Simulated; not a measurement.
{"material": "amorphous SiO₂/largely crystalline HfO₂ with an oxide layer of 50% Rb and 50% Sr, at 10.9×10¹⁴ cations/cm²", "family": "thinner and thicker dipole layers between amorphous silica and largely crystalline hafnia", "design": {"dopant": "Rb", "codopant": "Sr", "share": 50, "cations": 12}, "added_cations_1e14_per_cm2": {"Rb": 5.44, "Sr": 5.44}, "method": "Learned potentials made this structure. NEP89 quenched the two films, and PET-MAD relaxed them, and then, with every mass set to 25 u, melted the middle of the stack at 5000 K, held it at 3200 K for 4.5 ps, cooled it to 1400 K in 9 ps and then to 100 K, and relaxed it. r²SCAN at 500 eV (PAW, Γ point, dipole correction) then relaxed it for up to 12 steps, towards 0.12 eV/Å. Atoms tagged 0 stayed where the potentials put them, and those tagged 2 moved as one body. The undoped stacks' and crystalline oxides' values were calculated beforehand in the DFT code, with the same PAW files. A threshold shift is the vacuum step of a blank, which is the same stack with a layer of HfO₂, less this stack's. The blank's layer has as many cations as this one. What HSE06 adds to the blank is taken from a blank with eight. No cell was tested for whether bonds still join the silica to the hafnia.", "check_against_measurements": "At this dose the method failed its check. With La, Al and Y, mean shifts from the blank were 0.37 V off, where predicting no shift gives 0.29, though the three came out in the measured order. From the stack with no layer, which wasn't the check's zero, they were 0.20 V off. The measured values were interpolated or scaled from other doses, and the other elements and quantities are unchecked at this one. No measured shift was compared for Rb. Measured with Sr alone, in other stacks: the most negative of five caps of unknown dose (Kirsch et al., Applied Physics Letters, 2008), whose shifts were 0.25 to 0.6 V in size (Sivasubramani et al., VLSI Symposium 2007).", "limits": "There is no silicon channel, gate metal or fixed charge, and the layer was put at the interface by hand. The potentials have no explicit long-range electrostatics. PET-MAD's energies favour large dipoles more than r²SCAN's do, so it probably exaggerates differences between layers. The slab's free faces can set its gap. The melt's height is fixed by an assumed volume for each oxide, which the added thickness mostly repeats.", "note": "This is one small glass. Its step scatters from glass to glass by 0.6 to 1.2 V, depending on the layer, so only the mean of many is a prediction. A state's shares are as the DFT code divides it among the atoms, and another division would give other shares.", "zero_of_the_shifts": "The blank only adds HfO₂ to HfO₂, which should shift nothing, yet its vacuum step lies 0.41 ± 0.05 V from that of the stack with no layer, for an unknown cause. So the zero of these shifts is unsure by about that much, and those from the blank were mostly more negative than the measured ones.", "threshold_shift_of_all_cells_V": {"mean": -2.36, "standard_error": 0.113, "cells": 120, "mean_from_the_stack_with_no_layer": -1.944}, "r2SCAN": {"vacuum_step_hafnia_less_silica_eV": -0.276, "slab_gap_eV": 3.345, "highest_filled_state_shares": {"O": 0.93, "Si": 0.0, "Hf": 0.05, "Sr": 0.01, "Rb": 0.0}, "lowest_empty_state_shares": {"O": 0.4, "Si": 0.03, "Hf": 0.02, "Sr": 0.11, "Rb": 0.44}, "threshold_shift_V": -1.082, "largest_force_left_eV_per_angstrom": 0.19, "dopants": {"Rb": {"effective_coordination_number": 4.13, "oxygen_bond_angstrom": 2.828, "share_of_its_oxygens_on_Si": 0.59, "share_of_its_oxygens_on_Hf": 0.5}, "Sr": {"effective_coordination_number": 5.28, "oxygen_bond_angstrom": 2.467, "share_of_its_oxygens_on_Si": 0.33, "share_of_its_oxygens_on_Hf": 0.71}}, "Si_O_Si_bridges": 45, "oxygens_on_one_Si": 7, "O_O_bonds": 0}, "structure_from_the_learned_potentials": {"cell_angstrom": [10.5, 10.5, 31.0], "elements": "O Si O Si O O O Si Si Si Si O O O O O O O Si O O O O O O O O Si Si O O O Si Si Si Si O O O O O Si O Si Si O O Si O O O Si Si Si O O Si O O O O O O O O O O Si Si O O Si O O O O Hf O Hf O Hf O O O O O O O Hf O O O O Hf O Hf Hf Hf Hf Hf O O O O O O O O Hf Hf O O O O O O O O Hf Hf O O Hf O Hf O O Hf O Hf O Hf O O Hf O Hf O Hf Hf O Hf O O O O Sr Sr Rb O O Rb Rb O O O Sr O Rb Sr Sr O Sr Rb Rb", "tags": "111000110111011110001100110111010010110011110001111000000001000001000001122112111111121221121221221122221211112111222112122222222112112122121122111111111111111111111", "positions_angstrom": [[1.374, 5.14, 11.702], [5.053, 4.99, 13.342], [6.401, 2.74, 9.924], [8.991, 2.382, 6.552], [5.299, 9.043, 7.451], [9.316, 6.219, 5.466], [2.903, 0.698, 13.369], [9.151, 2.219, 11.552], [4.609, 7.704, 8.034], [2.866, 5.963, 11.457], [5.416, 3.969, 16.033], [1.714, 9.468, 9.286], [9.418, 9.768, 7.813], [8.07, 3.447, 11.808], [7.167, 5.321, 10.032], [4.006, 9.635, 11.523], [3.768, 5.106, 10.243], [3.86, 3.095, 8.339], [1.38, 1.75, 6.911], [6.755, 5.609, 5.458], [3.458, 4.978, 12.869], [4.706, 7.816, 9.623], [10.026, 8.776, 5.465], [5.055, 3.831, 6.199], [5.676, 4.266, 11.967], [8.538, 1.299, 10.306], [8.08, 2.36, 7.906], [4.861, 8.238, 11.187], [0.492, 4.488, 10.462], [2.017, 7.062, 10.414], [10.437, 7.407, 7.663], [9.389, 1.36, 12.836], [5.292, 5.45, 6.132], [2.692, 6.386, 6.483], [2.394, 0.415, 9.33], [8.342, 5.941, 9.091], [3.906, 7.146, 11.991], [9.772, 5.413, 9.842], [0.071, 2.704, 6.824], [8.96, 0.892, 5.847], [1.679, 3.98, 9.48], [2.657, 10.332, 12.075], [10.444, 3.072, 11.049], [1.281, 8.461, 10.486], [9.948, 10.167, 6.315], [8.339, 5.241, 7.651], [8.464, 3.611, 5.633], [7.417, 1.637, 9.185], [4.817, 2.772, 16.942], [1.454, 9.212, 11.948], [5.142, 3.696, 14.4], [4.161, 2.634, 6.817], [5.199, 0.071, 7.966], [8.218, 5.172, 6.032], [0.951, 0.298, 6.312], [2.693, 2.35, 6.145], [10.4, 7.28, 6.032], [2.547, 5.174, 7.576], [3.906, 0.121, 8.944], [10.182, 8.437, 10.176], [8.208, 7.57, 8.932], [5.4, 6.366, 7.499], [3.919, 6.022, 5.448], [6.625, 0.3, 8.673], [1.715, 1.569, 8.474], [2.325, 0.956, 10.872], [4.995, 1.237, 6.84], [9.597, 8.398, 8.663], [3.162, 4.442, 8.904], [3.12, 7.67, 7.377], [1.366, 6.71, 5.631], [6.86, 3.997, 10.904], [5.004, 0.988, 19.631], [1.71, 9.702, 25.547], [1.711, 6.204, 25.552], [7.832, 0.83, 18.332], [1.163, 6.371, 19.922], [1.708, 2.701, 25.548], [9.052, 0.986, 21.491], [0.037, 6.305, 21.807], [4.111, 1.078, 21.325], [2.798, 5.927, 21.223], [9.379, 6.75, 15.938], [5.284, 2.704, 21.923], [9.929, 2.255, 16.545], [4.115, 4.454, 23.538], [9.06, 9.695, 16.34], [9.365, 4.459, 23.537], [2.861, 7.952, 25.123], [0.051, 9.754, 21.89], [2.087, 2.878, 18.363], [9.368, 7.951, 23.538], [4.827, 9.687, 21.826], [2.858, 0.952, 25.12], [6.636, 0.954, 23.734], [9.119, 4.462, 21.205], [0.275, 9.702, 24.018], [5.526, 6.203, 24.022], [3.992, 7.772, 21.304], [9.036, 7.922, 21.535], [9.362, 0.958, 23.535], [1.39, 4.454, 23.733], [9.401, 9.706, 25.486], [9.399, 2.706, 25.488], [10.239, 1.056, 19.742], [9.403, 6.203, 25.494], [2.833, 2.929, 21.275], [0.339, 4.388, 19.987], [0.92, 9.687, 20.027], [4.144, 4.472, 21.492], [6.64, 4.455, 23.732], [2.201, 8.217, 20.33], [0.041, 2.595, 21.897], [2.303, 0.62, 20.372], [4.111, 0.953, 23.538], [6.962, 6.203, 25.551], [4.152, 9.704, 25.496], [4.86, 4.33, 19.571], [3.547, 4.208, 18.111], [8.107, 0.954, 25.12], [8.249, 4.47, 19.414], [4.152, 6.201, 25.491], [8.111, 7.953, 25.122], [1.395, 7.953, 23.732], [2.858, 4.451, 25.122], [6.959, 2.705, 25.549], [6.642, 7.952, 23.734], [5.522, 2.705, 24.022], [6.961, 9.702, 25.548], [1.248, 2.533, 20.189], [0.259, 6.488, 18.103], [5.523, 9.702, 24.023], [5.278, 6.188, 21.893], [10.029, 8.086, 19.823], [0.272, 2.704, 24.019], [8.044, 2.636, 21.297], [8.109, 4.454, 25.121], [1.386, 0.953, 23.731], [9.527, 7.997, 17.473], [0.274, 6.204, 24.022], [0.585, 9.679, 18.016], [9.593, 0.655, 17.574], [4.117, 7.959, 23.541], [4.149, 2.703, 25.49], [7.654, 7.71, 18.014], [5.746, 6.254, 13.94], [6.484, 9.632, 19.389], [7.084, 6.612, 15.859], [7.64, 1.785, 14.918], [2.596, 5.79, 18.553], [6.268, 8.452, 11.82], [4.94, 8.896, 14.15], [3.305, 0.531, 17.548], [6.974, 4.258, 16.343], [8.016, 6.258, 21.376], [4.462, 5.229, 16.501], [9.586, 4.49, 17.471], [8.014, 9.72, 21.261], [1.968, 6.71, 15.968], [6.641, 2.662, 19.182], [6.528, 6.152, 19.515], [4.938, 7.876, 19.661], [3.643, 2.762, 11.818], [0.904, 2.48, 14.3], [8.775, 9.126, 12.506]]}, "structure_after_r2SCAN": {"cell_angstrom": [10.5, 10.5, 31.0], "elements": "O Si O Si O O O Si Si Si Si O O O O O O O Si O O O O O O O O Si Si O O O Si Si Si Si O O O O O Si O Si Si O O Si O O O Si Si Si O O Si O O O O O O O O O O Si Si O O Si O O O O Hf O Hf O Hf O O O O O O O Hf O O O O Hf O Hf Hf Hf Hf Hf O O O O O O O O Hf Hf O O O O O O O O Hf Hf O O Hf O Hf O O Hf O Hf O Hf O O Hf O Hf O Hf Hf O Hf O O O O Sr Sr Rb O O Rb Rb O O O Sr O Rb Sr Sr O Sr Rb Rb", "tags": "111000110111011110001100110111010010110011110001111000000001000001000001122112111111121221121221221122221211112111222112122222222112112122121122111111111111111111111", "positions_angstrom": [[1.326, 5.259, 11.617], [4.872, 4.919, 13.341], [6.402, 2.738, 9.912], [8.991, 2.382, 6.552], [5.299, 9.043, 7.451], [9.316, 6.219, 5.466], [2.871, 0.638, 13.384], [9.178, 2.221, 11.537], [4.609, 7.704, 8.034], [2.864, 6.016, 11.385], [4.501, 3.411, 15.952], [1.687, 9.49, 9.232], [9.418, 9.768, 7.813], [8.036, 3.398, 11.825], [7.187, 5.296, 10.061], [4.145, 9.65, 11.571], [3.783, 5.149, 10.197], [3.86, 3.095, 8.339], [1.38, 1.75, 6.911], [6.755, 5.609, 5.458], [3.348, 5.056, 12.769], [4.741, 7.844, 9.614], [10.026, 8.776, 5.465], [5.055, 3.831, 6.199], [5.63, 4.199, 12.026], [8.559, 1.31, 10.288], [8.08, 2.36, 7.906], [4.927, 8.22, 11.195], [0.487, 4.518, 10.43], [2.071, 7.095, 10.293], [10.437, 7.407, 7.663], [9.462, 1.351, 12.807], [5.292, 5.45, 6.132], [2.692, 6.386, 6.483], [2.4, 0.418, 9.331], [8.342, 5.941, 9.091], [3.92, 7.168, 11.949], [9.777, 5.43, 9.79], [0.071, 2.704, 6.824], [8.96, 0.892, 5.847], [1.685, 3.973, 9.477], [2.742, 10.261, 12.083], [10.434, 3.111, 11.024], [1.305, 8.466, 10.431], [9.948, 10.167, 6.315], [8.339, 5.241, 7.651], [8.464, 3.611, 5.633], [7.414, 1.64, 9.191], [3.541, 2.24, 16.507], [1.539, 9.15, 11.908], [4.6, 3.523, 14.284], [4.161, 2.634, 6.817], [5.199, 0.071, 7.966], [8.218, 5.172, 6.032], [0.951, 0.298, 6.312], [2.693, 2.35, 6.145], [10.4, 7.28, 6.032], [2.547, 5.174, 7.576], [3.906, 0.121, 8.944], [10.196, 8.431, 10.169], [8.208, 7.57, 8.932], [5.4, 6.366, 7.499], [3.919, 6.022, 5.448], [6.625, 0.3, 8.673], [1.715, 1.569, 8.474], [2.363, 0.889, 10.882], [4.995, 1.237, 6.84], [9.597, 8.398, 8.663], [3.162, 4.442, 8.904], [3.12, 7.67, 7.377], [1.366, 6.71, 5.631], [6.814, 3.973, 10.931], [4.242, 0.656, 19.591], [0.894, 9.268, 25.551], [0.895, 5.77, 25.555], [7.052, 0.218, 18.218], [0.435, 5.914, 20.075], [0.892, 2.268, 25.552], [8.251, 0.538, 21.499], [-0.754, 5.875, 21.834], [3.357, 0.674, 21.304], [2.027, 5.548, 21.372], [8.473, 5.951, 16.311], [4.483, 2.287, 21.952], [9.18, 1.734, 16.557], [3.299, 4.02, 23.542], [8.477, 9.049, 16.272], [8.549, 4.026, 23.541], [2.045, 7.519, 25.127], [-0.762, 9.31, 21.896], [1.209, 2.367, 18.338], [8.552, 7.518, 23.542], [4.064, 9.259, 21.772], [2.042, 0.518, 25.124], [5.82, 0.521, 23.738], [8.345, 4.013, 21.196], [-0.541, 9.268, 24.022], [4.71, 5.77, 24.026], [3.224, 7.349, 21.308], [8.237, 7.493, 21.546], [8.546, 0.525, 23.539], [0.574, 4.02, 23.737], [8.585, 9.272, 25.49], [8.583, 2.273, 25.492], [9.425, 0.576, 19.73], [8.587, 5.77, 25.497], [2.067, 2.521, 21.197], [-0.402, 3.944, 20.04], [0.131, 9.24, 20.043], [3.385, 4.031, 21.482], [5.824, 4.021, 23.736], [1.454, 7.787, 20.315], [-0.762, 2.139, 21.892], [1.526, 0.17, 20.416], [3.295, 0.52, 23.542], [6.146, 5.77, 25.555], [3.336, 9.271, 25.499], [4.176, 3.764, 19.564], [2.8, 3.586, 18.149], [7.291, 0.52, 25.123], [7.589, 4.11, 19.344], [3.336, 5.768, 25.495], [7.295, 7.519, 25.126], [0.579, 7.519, 23.736], [2.042, 4.018, 25.126], [6.143, 2.272, 25.553], [5.826, 7.518, 23.738], [4.706, 2.271, 24.025], [6.145, 9.269, 25.552], [0.451, 2.041, 20.208], [-0.159, 6.218, 18.132], [4.707, 9.269, 24.026], [4.513, 5.766, 21.858], [9.265, 7.628, 19.844], [-0.544, 2.27, 24.022], [7.266, 2.196, 21.194], [7.293, 4.02, 25.125], [0.57, 0.519, 23.735], [8.808, 7.438, 17.542], [-0.542, 5.771, 24.026], [-0.08, 9.262, 18.037], [8.832, 0.094, 17.502], [3.301, 7.526, 23.544], [3.333, 2.27, 25.494], [6.928, 7.317, 18.214], [5.598, 6.06, 14.117], [5.671, 9.191, 19.432], [6.214, 5.848, 16.383], [7.414, 2.199, 14.476], [1.881, 5.067, 18.83], [6.373, 8.33, 11.778], [5.601, 8.869, 14.262], [2.522, 0.026, 17.614], [5.997, 3.394, 16.546], [7.251, 5.8, 21.423], [3.753, 4.749, 16.609], [9.34, 4.018, 17.612], [7.215, 9.278, 21.27], [2.276, 7.131, 17.301], [6.064, 2.226, 18.957], [5.754, 5.682, 19.638], [4.076, 7.394, 19.57], [3.296, 2.772, 12.057], [0.822, 1.815, 14.86], [8.877, 9.023, 12.61]]}, "run_times": ["melt and quench of 2 cells with the learned potential PET-MAD, 64 runs (165 atoms): 2,137 to 5,387 s each on 4 vCPUs (AMD EPYC, Intel Xeon).", "r²SCAN relaxation, 121 runs (165 atoms): 129 to 1,321 s each on 16 vCPUs (AMD EPYC, Intel Xeon).", "HSE06 single point, 4 runs (165 atoms): 450 to 978 s each on 16 vCPUs (AMD EPYC, Intel Xeon)."]}